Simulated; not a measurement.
{"formula": "BaGd2S4", "space_group": "Pnma", "property": "phonon spectrum", "method": {"name": "harmonic phonons by finite displacements in r²SCAN+rVV10", "program": "The DFT code for the forces and phonopy 4.13 for the interpolation, with our own scripts for the force constants and sums", "known_error": "In our tests of r²SCAN on magnetic insulators, mostly with a U, the highest optical frequency at Γ, without any longitudinal shift, was typically 1% from the measured one and at worst 35% (17 crystals), and the entropy, which lacks the spins' part, up to 22% too low (4)."}, "notes": ["The force constants are from frozen waves at 8 distinct wavevectors, on a superlattice that is at least 8 Å across.", "The LO–TO splitting is from Born charges and ε∞ found by perturbation theory with PBEsol, on the crystal as relaxed in PBEsol, so the longitudinal modes and the highest frequency are less sure than the rest.", "On a superlattice under 10 Å across the displacements may be off by 5% or more, since it has few of the long waves on which they rest.", "The sums over the modes are given whether or not the crystal survives to each temperature, and leave out anharmonicity, thermal expansion and the spins' part.", "An instability between the calculated wavevectors could be missed, as could a weak one to a uniform strain.", "The Debye temperature is that of a Debye spectrum with the same mean frequency, and can lie far from the usual one, which rests on the sound waves.", "The dispersion's lines are in the reciprocal axes of the conventional cell, and run from Γ up to the wave that doubles the primitive cell. A point with * is interpolated, which is least sure for the lowest branches, and can make a real mode imaginary. At ζ = 0 the longitudinal modes have their shift for that direction. On a superlattice under 10 Å across, a low mode with * can be off by half or more, as one was in our test of HfVGe.", "Wavevectors q are in the reciprocal axes of the conventional cell.", "The remaining notes are on the crystal's structure and ground state.", "The gap in r²SCAN+rVV10 is typically 20 to 30% too narrow, by our tests.", "r²SCAN+rVV10 can choose the wrong magnetic order, or give one to a crystal that really has none."], "caution": "The crystal's structure or ground state is in some doubt; see the notes after the results.", "structure": {"cell": {"a": 12.236, "b": 4.077, "c": 14.593}, "sites": [["Ba", "4c", 0.2442, 0.25, 0.1605], ["Gd", "4c", 0.0717, 0.25, 0.3919], ["Gd", "4c", 0.0777, 0.25, 0.8972], ["S", "4c", 0.0798, 0.25, 0.5786], ["S", "4c", 0.2908, 0.25, 0.8318], ["S", "4c", 0.3725, 0.25, 0.5224], ["S", "4c", 0.4804, 0.25, 0.2827]], "relaxed_in": "r²SCAN+rVV10", "starting_structure": "a calculated one from the Materials Project"}, "values": {"has_imaginary_modes": false, "highest_frequency_cm-1": 327, "optical_frequencies_at_gamma_cm-1": [41, 49, 49, 52, 52, 54, 56, 60, 62, 66, 67, 70, 71, 72, 75, 77, 77, 78, 81, 81, 91, 92, 96, 106, 109, 110, 113, 122, 124, 127, 128, 134, 142, 143, 144, 145, 150, 181, 181, 185, 186, 188, 194, 194, 196, 199, 200, 201, 206, 211, 211, 211, 212, 212, 213, 217, 218, 219, 219, 220, 223, 223, 225, 226, 230, 237, 245, 250, 250, 251, 267, 271, 276, 277, 290, 296, 299, 313, 315, 321, 325], "frequencies_at_zone_boundary_cm-1": {"q = (0, 0, 1/2)": [25, 25, 30, 30, 50, 50, 56, 56, 56, 56, 60, 60, 63, 63, 65, 65, 68, 68, 76, 76, 80, 80, 87, 87, 94, 94, 110, 110, 112, 112, 121, 121, 131, 131, 136, 136, 144, 144, 149, 149, 183, 183, 188, 188, 191, 191, 198, 198, 199, 199, 209, 209, 209, 209, 212, 212, 213, 213, 217, 217, 219, 219, 224, 224, 225, 225, 229, 229, 248, 248, 250, 250, 269, 269, 276, 276, 294, 294, 297, 297, 318, 318, 327, 327], "q = (1/2, 0, 0)": [30, 30, 33, 33, 50, 50, 52, 52, 55, 55, 60, 60, 60, 60, 71, 71, 74, 74, 77, 77, 79, 79, 84, 84, 94, 94, 105, 105, 109, 109, 123, 123, 131, 131, 138, 138, 143, 143, 153, 153, 183, 183, 186, 186, 193, 193, 194, 194, 201, 201, 205, 205, 213, 213, 213, 213, 214, 214, 220, 220, 223, 223, 224, 224, 226, 226, 229, 229, 242, 242, 249, 249, 269, 269, 275, 275, 293, 293, 302, 302, 314, 314, 323, 323], "q = (1/2, 0, 1/2)": [38, 38, 41, 41, 41, 41, 44, 44, 61, 61, 65, 65, 69, 69, 71, 71, 72, 72, 77, 77, 79, 79, 81, 81, 87, 87, 91, 91, 121, 121, 126, 126, 132, 132, 135, 135, 144, 144, 150, 150, 187, 187, 190, 190, 190, 190, 191, 191, 202, 202, 205, 205, 213, 213, 213, 213, 215, 215, 219, 219, 222, 222, 224, 224, 225, 225, 228, 228, 244, 244, 249, 249, 269, 269, 276, 276, 295, 295, 296, 296, 320, 320, 321, 321], "q = (0, 1/2, 0)": [68, 68, 72, 72, 73, 73, 74, 74, 78, 78, 78, 78, 83, 83, 83, 83, 87, 87, 87, 87, 98, 98, 99, 99, 102, 102, 116, 116, 131, 131, 140, 140, 142, 142, 145, 145, 147, 147, 148, 148, 171, 171, 174, 174, 200, 200, 201, 201, 208, 208, 209, 209, 217, 217, 220, 220, 229, 229, 230, 230, 232, 232, 233, 233, 236, 236, 245, 245, 250, 250, 252, 252, 254, 254, 259, 259, 276, 276, 281, 281, 294, 294, 295, 295], "q = (1/2, 1/2, 0)": [68, 68, 68, 68, 75, 75, 75, 75, 77, 77, 77, 77, 84, 84, 84, 84, 89, 89, 89, 89, 99, 99, 99, 99, 107, 107, 107, 107, 135, 135, 135, 135, 145, 145, 145, 145, 148, 148, 148, 148, 173, 173, 173, 173, 200, 200, 200, 200, 210, 210, 210, 210, 217, 217, 217, 217, 228, 228, 228, 228, 236, 236, 236, 236, 240, 240, 240, 240, 249, 249, 249, 249, 257, 257, 257, 257, 279, 279, 279, 279, 295, 295, 295, 295], "q = (1/2, 1/2, 1/2)": [69, 69, 69, 69, 75, 75, 75, 75, 79, 79, 79, 79, 84, 84, 84, 84, 87, 87, 87, 87, 96, 96, 96, 96, 110, 110, 110, 110, 134, 134, 134, 134, 144, 144, 144, 144, 148, 148, 148, 148, 173, 173, 173, 173, 200, 200, 200, 200, 209, 209, 209, 209, 219, 219, 219, 219, 226, 226, 226, 226, 236, 236, 236, 236, 241, 241, 241, 241, 249, 249, 249, 249, 255, 255, 255, 255, 279, 279, 279, 279, 295, 295, 295, 295], "q = (0, 1/2, 1/2)": [70, 70, 72, 72, 74, 74, 74, 74, 77, 77, 81, 81, 82, 82, 83, 83, 83, 83, 91, 91, 95, 95, 97, 97, 103, 103, 119, 119, 131, 131, 138, 138, 143, 143, 144, 144, 147, 147, 149, 149, 171, 171, 174, 174, 200, 200, 200, 200, 208, 208, 209, 209, 217, 217, 224, 224, 225, 225, 227, 227, 233, 233, 233, 233, 244, 244, 244, 244, 246, 246, 251, 251, 256, 256, 257, 257, 276, 276, 281, 281, 294, 294, 296, 296]}, "dispersion_cm-1": {"(ζ, 0, 0)": {"ζ = 0": [0, 0, 0, 41, 49, 49, 52, 52, 54, 56, 60, 62, 66, 67, 70, 71, 72, 75, 77, 77, 78, 81, 81, 91, 92, 97, 106, 109, 113, 113, 122, 124, 127, 128, 134, 142, 143, 145, 150, 154, 181, 181, 185, 186, 187, 194, 194, 196, 199, 201, 206, 211, 211, 211, 212, 212, 213, 214, 217, 218, 219, 220, 223, 223, 225, 226, 230, 237, 240, 245, 250, 251, 265, 271, 277, 277, 290, 290, 299, 299, 313, 315, 321, 325], "ζ = 1/4*": [15, 17, 27, 41, 45, 49, 51, 52, 53, 57, 59, 61, 64, 68, 69, 72, 75, 75, 78, 78, 79, 80, 81, 81, 96, 98, 100, 106, 114, 115, 119, 123, 129, 130, 136, 141, 141, 147, 148, 155, 182, 184, 186, 186, 187, 193, 193, 198, 200, 200, 205, 208, 212, 212, 212, 213, 213, 215, 216, 219, 220, 220, 223, 223, 225, 226, 228, 238, 239, 244, 249, 250, 267, 271, 276, 276, 291, 292, 300, 301, 314, 315, 322, 324], "ζ = 1/2": [30, 30, 33, 33, 50, 50, 52, 52, 55, 55, 60, 60, 60, 60, 71, 71, 74, 74, 77, 77, 79, 79, 84, 84, 94, 94, 105, 105, 109, 109, 123, 123, 131, 131, 138, 138, 143, 143, 153, 153, 183, 183, 186, 186, 193, 193, 194, 194, 201, 201, 205, 205, 213, 213, 213, 213, 214, 214, 220, 220, 223, 223, 224, 224, 226, 226, 229, 229, 242, 242, 249, 249, 269, 269, 275, 275, 293, 293, 302, 302, 314, 314, 323, 323]}, "(0, ζ, 0)": {"ζ = 0": [0, 0, 0, 41, 49, 49, 52, 52, 54, 56, 60, 62, 66, 67, 70, 71, 72, 75, 77, 77, 78, 81, 81, 91, 92, 96, 106, 109, 110, 113, 122, 124, 127, 128, 134, 142, 143, 145, 145, 150, 181, 181, 185, 187, 194, 194, 196, 199, 200, 201, 206, 211, 211, 211, 212, 212, 213, 217, 218, 219, 219, 220, 223, 223, 225, 226, 230, 237, 245, 250, 250, 251, 267, 271, 277, 277, 290, 291, 296, 299, 313, 315, 321, 325], "ζ = 1/4*": [49, 51, 56, 61, 62, 64, 65, 65, 70, 74, 74, 77, 78, 80, 85, 85, 89, 90, 93, 95, 96, 98, 102, 105, 107, 111, 115, 115, 116, 117, 121, 122, 124, 127, 131, 134, 140, 141, 146, 146, 176, 177, 180, 185, 195, 197, 204, 204, 206, 207, 215, 216, 216, 217, 219, 220, 221, 222, 222, 226, 226, 226, 227, 230, 233, 235, 240, 243, 245, 252, 253, 254, 255, 260, 265, 266, 276, 280, 281, 286, 300, 301, 303, 303], "ζ = 1/2": [68, 68, 72, 72, 73, 73, 74, 74, 78, 78, 78, 78, 83, 83, 83, 83, 87, 87, 87, 87, 98, 98, 99, 99, 102, 102, 116, 116, 131, 131, 140, 140, 142, 142, 145, 145, 147, 147, 148, 148, 171, 171, 174, 174, 200, 200, 201, 201, 208, 208, 209, 209, 217, 217, 220, 220, 229, 229, 230, 230, 232, 232, 233, 233, 236, 236, 245, 245, 250, 250, 252, 252, 254, 254, 259, 259, 276, 276, 281, 281, 294, 294, 295, 295]}, "(0, 0, ζ)": {"ζ = 0": [0, 0, 0, 41, 49, 49, 52, 52, 54, 56, 60, 62, 66, 67, 70, 71, 72, 75, 77, 77, 78, 81, 81, 91, 93, 96, 106, 110, 111, 113, 122, 124, 127, 129, 134, 142, 143, 145, 145, 150, 181, 185, 186, 187, 194, 194, 196, 199, 199, 200, 206, 211, 211, 211, 212, 212, 212, 213, 217, 218, 219, 219, 220, 223, 223, 225, 226, 236, 245, 250, 250, 251, 267, 269, 277, 277, 289, 291, 296, 299, 313, 321, 325, 325], "ζ = 1/4*": [13, 16, 26, 36, 42, 52, 53, 53, 55, 59, 61, 63, 64, 66, 67, 69, 70, 75, 75, 76, 78, 79, 80, 85, 96, 100, 103, 111, 113, 114, 119, 123, 129, 130, 135, 140, 142, 146, 147, 150, 182, 184, 186, 188, 191, 194, 196, 199, 199, 199, 207, 209, 210, 211, 211, 212, 212, 214, 217, 218, 219, 220, 223, 223, 223, 225, 226, 234, 246, 249, 250, 251, 268, 269, 276, 277, 291, 293, 296, 298, 315, 320, 326, 326], "ζ = 1/2": [25, 25, 30, 30, 50, 50, 56, 56, 56, 56, 60, 60, 63, 63, 65, 65, 68, 68, 76, 76, 80, 80, 87, 87, 94, 94, 110, 110, 112, 112, 121, 121, 131, 131, 136, 136, 144, 144, 149, 149, 183, 183, 188, 188, 191, 191, 198, 198, 199, 199, 209, 209, 209, 209, 212, 212, 213, 213, 217, 217, 219, 219, 224, 224, 225, 225, 229, 229, 248, 248, 250, 250, 269, 269, 276, 276, 294, 294, 297, 297, 318, 318, 327, 327]}}, "density_of_states": {"bin_width_cm-1": 20, "percent_of_modes": [0, 1, 4, 12, 11, 7, 7, 6, 3, 5, 13, 12, 8, 5, 5, 2, 0]}, "mean_frequency_cm-1": 169, "mean_frequency_by_element_cm-1": {"Ba": 92, "Gd": 108, "S": 219}, "debye_temperature_of_the_mean_frequency_K": 324, "widest_gap_cm-1": 16, "branch_groups": [{"branches": 40, "range_cm-1": [0, 155], "kinetic_energy_percent": {"Gd": 53, "Ba": 29, "S": 18}}, {"branches": 44, "range_cm-1": [171, 327], "kinetic_energy_percent": {"S": 93}}], "zero_point_energy_meV_per_atom": 31.4, "vibrational_free_energy_meV_per_atom": {"50 K": 31, "100 K": 27, "200 K": 7, "298 K": -23, "600 K": -159, "1000 K": -398}, "vibrational_entropy_J_per_K_mol_atoms": {"50 K": 4.0, "100 K": 11.9, "200 K": 25.1, "298 K": 34.1, "600 K": 50.9, "1000 K": 63.5}, "isochoric_heat_capacity_J_per_K_mol_atoms": {"50 K": 7.5, "100 K": 15.6, "200 K": 21.7, "298 K": 23.4, "600 K": 24.5, "1000 K": 24.8}, "isochoric_specific_heat_at_298_K_J_per_g_K": 0.282, "mean_on_site_force_constant_N_per_m": {"Ba": 76, "Gd": 134, "S": 96}, "rms_displacement_along_one_axis_at_298_K_Å": {"Ba": 0.093, "Gd": 0.086, "S": 0.092}, "rms_displacement_along_one_axis_at_0_K_Å": {"Ba": 0.038, "Gd": 0.035, "S": 0.052}, "rms_displacement_by_axis_at_298_K_Å": {"Ba": {"a": 0.096, "b": 0.087, "c": 0.097}, "Gd": {"a": 0.092, "b": 0.08, "c": 0.086}, "S": {"a": 0.096, "b": 0.087, "c": 0.094}}}, "ground_state": {"method": "r²SCAN+rVV10", "program": "dft", "energy_above_hull_meV_per_atom": 0, "magnetic_order": "antiferromagnetic", "kind_of_order_is_decided_in_this_method": false}, "notes_on_the_results": {"notes": ["The optical frequencies at Γ are without the shift of the longitudinal modes, which takes none above the highest.", "The zone's boundary is listed only where a wave doubles the cell. The softest mode there has 56% of its kinetic energy on Gd, 24% on Ba and 21% on S, and moves the atoms mostly along a.", "The forces are those of its calculated antiferromagnetic order at 0 K.", "The remaining notes are on the crystal's structure and ground state.", "The magnetic order is undecided, since the lowest states are too close to rank with confidence.", "The gap depends on the order: in r²SCAN+rVV10 and on the same k-points, another state, with a net moment of 3.5 μB per formula unit, has a gap that is 0.06 eV narrower."]}, "run_times": {"this_property": ["r²SCAN+rVV10 single point, 115 runs (spin-polarised): from 57 s (28 atoms, 48 k-points) to 4.7 min (56 atoms, 24 k-points) on 16 vCPUs (AMD EPYC), summing to 4.6 h.", "PBEsol single point (28 atoms, 12 k-points, spin-polarised): 39 s on 4 vCPUs (AMD EPYC).", "PBEsol single point (28 atoms, 81 k-points, spin-polarised): 38 s on 16 vCPUs (AMD EPYC).", "PBEsol relaxation (28 atoms, 12 k-points, spin-polarised, 6 steps): 34 s on 16 vCPUs (AMD EPYC).", "PBEsol single point with band energies, 2 runs (28 atoms, 81 k-points, spin-polarised): 37 s (bands at 4 k-points) and 74 s (bands at 45 k-points) on 16 vCPUs (AMD EPYC).", "PBEsol DFPT permittivity and Born charges with their ground state (28 atoms, 24 k-points, further k-points of its own for the field's response, spin-polarised): 3.4 min on 16 vCPUs (AMD EPYC).", "phonopy, phonon spectrum and thermal properties from given force constants (28 atoms): 4 s on 4 vCPUs (AMD EPYC).", "phonopy, phonon density of states from given force constants (28 atoms): 3 s on 4 vCPUs (AMD EPYC).", "phonopy, phonon dispersion from given force constants (28 atoms): 2 s on 4 vCPUs (AMD EPYC).", "Together these used 75 vCPU-hours."]}}